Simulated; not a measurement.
{"material": "amorphous Hf₄₆Si₃₉La₁₅ oxide", "family": "amorphous high-κ oxides", "design": {"base": "Hf", "second": "La", "second_percent": 15, "third": "Si", "third_percent": 39, "fourth": null, "fourth_percent": 0, "nitrogen": 0}, "nominal_atomic_percent": {"Hf": 15.73, "La": 5.13, "O": 65.81, "Si": 13.33}, "method": "One cell of this glass, which learned potentials quenched from the melt and DFT then relaxed. One cell's values scatter about the glass's. Springs kept the hot anions from pairing. So fast a quench leaves more disorder than a real glass has, and the composition may really crystallise or unmix. VASP then calculated the cells in r²SCAN+rVV10 at one k-point, without spin. A learned potential proposes how the ions follow a strain or a field, and directions in which it slides are pinned. That can leave one cell's modulus a fifth too high. The moduli are Voigt's averages, an upper bound. Neighbours are counted within 1.32 times the cation's usual distance to its three nearest anions, and their means are over the cations. The mean bond length averages each kind of bond's median. The formation energy is from the elements' crystals and molecules, with no correction. The electrons' responses are plain r²SCAN's. The spectrum is of independent electrons on a finer mesh, with the empty bands raised by HSE06's shift. Tauc's line is fitted where α is 30,000 to 200,000 per cm, and no gap is given where it ends well below the cells' lowest transitions. The index is at 633 nm, from ε∞ in a finite field, with that spectrum's dispersion.", "check_against_measurements": {"summary": "Against measurements on dense films and bulk glasses of oxides and oxynitrides, this method's mean error, and its root-mean-square error in a change, were: density 1% low and 5% (45 cases); Young's modulus 18% low and 21% (29 cases); index 1% high and 3% (34 cases); dielectric constant κ 3% low and 37% (76 cases); Tauc gap 13% low and 23% (31 cases, and 1 with no value). Over amorphous materials of all sorts, they were 1% high and 2% for 50 bond lengths, and 1% high and 13% for 53 coordination numbers. No formation energy or thermal conductivity was compared.", "properties": {"density": {"bar": "met", "least_change_taken_as_resolved": "12%"}, "Young's modulus": {"bar": "missed, with an error in a change of 21% (23% among films), against a bar of 11% and 64% for predicting no change", "least_change_taken_as_resolved": "26%"}, "refractive index": {"bar": "missed, with an error in a change of 4.1% among films, against a bar of 3.5% and 19% for predicting no change", "least_change_taken_as_resolved": "7%"}, "dielectric constant κ": {"bar": "missed, with an error in a change of 37% (45% among films), against a bar of 15% and 90% for predicting no change", "least_change_taken_as_resolved": "57%"}, "Tauc gap": {"bar": "missed, with an error in a change of 23%, against a bar of 9% and 39% for predicting no change", "least_change_taken_as_resolved": "26%"}, "mean bond length": {"bar": "missed, with an error in a change of 2.7% among films, against a bar of 2% and 22% for predicting no change", "least_change_taken_as_resolved": "4%"}, "mean coordination number": {"bar": "missed, with an error in a change of 13% (15% among films), against a bar of 10% and 69% for predicting no change", "least_change_taken_as_resolved": "17%"}}}, "atoms_in_the_cell": {"Hf": 16, "La": 6, "O": 67, "Si": 13}, "density_g_per_cm3": 6.192, "youngs_modulus_gpa": 94.53, "mean_coordination": 5.629, "mean_bond_length_angstrom": 2.057, "formation_energy_ev_per_atom": -3.436, "static_dielectric_constant": 12.683, "refractive_index": 1.859, "tauc_gap_ev": 5.913, "bulk_modulus_gpa": 82.136, "shear_modulus_gpa": 36.13, "electronic_dielectric_constant": 3.381, "hse06_gap_between_levels_at_gamma_ev": 5.811, "failures": [], "structure_from_the_learned_potential": {"cubic_cell_side_angstrom": 11.138, "positions_angstrom": {"Hf": [[9.178, 10.191, 1.468], [0.443, 8.282, 10.25], [5.883, 2.126, 8.659], [1.114, 8.922, 6.805], [3.139, 0.81, 7.836], [6.991, 6.925, 1.595], [6.633, 11.105, 11.081], [8.811, 9.736, 8.917], [3.316, 10.22, 5.045], [4.115, 7.584, 3.068], [1.07, 6.748, 2.259], [6.747, 9.411, 3.555], [4.171, 8.22, 10.584], [8.614, 1.41, 7.466], [4.924, 2.673, 5.238], [6.409, 10.503, 6.979]], "La": [[10.873, 0.898, 4.695], [10.665, 3.451, 9.196], [7.34, 3.804, 0.105], [8.882, 6.625, 6.251], [3.815, 4.908, 8.534], [1.753, 10.609, 1.645]], "O": [[1.395, 0.838, 8.879], [3.207, 1.088, 1.348], [0.316, 3.05, 4.613], [3.81, 1.033, 5.896], [3.934, 6.432, 4.674], [7.37, 6.757, 10.752], [9.545, 7.694, 9.436], [6.081, 1.885, 10.696], [7.976, 5.913, 8.332], [10.652, 1.818, 7.348], [8.983, 4.592, 4.306], [7.015, 10.678, 1.973], [5.728, 5.189, 1.323], [1.447, 4.81, 8.812], [8.191, 8.472, 2.029], [2.252, 8.323, 2.391], [2.759, 10.074, 7.151], [0.373, 10.831, 6.603], [0.536, 6.786, 0.409], [8.33, 8.281, 4.631], [7.26, 0.127, 8.979], [8.035, 2.782, 8.79], [3.857, 2.563, 8.623], [10.993, 4.766, 2.559], [6.121, 4.429, 9.24], [10.651, 7.471, 3.279], [8.53, 10.535, 6.968], [8.832, 2.15, 5.485], [1.887, 3.092, 2.496], [7.103, 8.594, 7.981], [2.203, 5.968, 6.617], [10.695, 0.767, 2.072], [4.562, 9.513, 3.587], [1.64, 5.313, 4.1], [9.776, 0.47, 9.052], [6.145, 7.423, 3.413], [8.65, 0.993, 0.618], [5.136, 9.917, 10.724], [5.168, 8.88, 6.446], [10.844, 9.555, 0.495], [3.431, 3.974, 5.602], [3.799, 3.605, 0.863], [7.89, 4.43, 6.503], [9.31, 5.049, 10.319], [3.848, 5.965, 10.67], [11.039, 9.674, 8.643], [5.602, 3.743, 7.075], [10.754, 2.631, 0.105], [6.575, 1.463, 6.801], [5.96, 6.258, 7.042], [6.647, 3.295, 4.415], [9.902, 10.021, 3.514], [8.397, 5.452, 1.9], [4.915, 0.203, 8.325], [3.144, 5.918, 2.034], [1.09, 7.416, 8.311], [6.54, 10.666, 5.013], [8.195, 9.755, 10.809], [9.125, 2.993, 2.161], [2.194, 8.595, 5.195], [10.59, 8.347, 5.709], [2.31, 8.908, 10.627], [4.614, 7.597, 8.73], [1.919, 11.076, 3.965], [4.294, 2.513, 3.355], [5.048, 7.757, 1.198], [10.68, 5.504, 7.167]], "Si": [[3.367, 2.52, 2.026], [8.594, 6.39, 9.776], [5.69, 7.809, 7.544], [0.045, 0.31, 8.146], [8.038, 3.501, 5.144], [9.898, 1.868, 1.188], [6.737, 4.861, 7.695], [9.371, 4.508, 2.724], [2.86, 5.419, 5.22], [4.132, 5.194, 0.939], [0.974, 3.917, 3.502], [9.891, 8.563, 4.212], [0.977, 5.891, 7.712]]}}, "structure_relaxed_by_dft": {"cubic_cell_side_angstrom": 11.119, "positions_angstrom": {"Hf": [[9.16, 10.187, 1.456], [0.44, 8.268, 10.238], [5.873, 2.124, 8.65], [1.121, 8.899, 6.798], [3.13, 0.807, 7.845], [6.976, 6.925, 1.594], [6.616, 11.086, 11.053], [8.795, 9.713, 8.897], [3.326, 10.203, 5.057], [4.102, 7.572, 3.071], [1.071, 6.712, 2.247], [6.717, 9.416, 3.544], [4.156, 8.184, 10.557], [8.596, 1.408, 7.45], [4.938, 2.645, 5.233], [6.387, 10.492, 6.967]], "La": [[10.851, 0.881, 4.697], [10.655, 3.449, 9.184], [7.323, 3.778, 0.119], [8.864, 6.616, 6.232], [3.821, 4.905, 8.52], [1.746, 10.576, 1.649]], "O": [[1.386, 0.842, 8.892], [3.211, 1.071, 1.32], [0.303, 3.036, 4.6], [3.812, 1.018, 5.906], [3.949, 6.403, 4.668], [7.339, 6.779, 10.728], [9.53, 7.679, 9.413], [6.062, 1.886, 10.68], [7.955, 5.911, 8.312], [10.637, 1.819, 7.342], [8.977, 4.608, 4.3], [6.986, 10.676, 1.956], [5.725, 5.184, 1.331], [1.454, 4.796, 8.802], [8.164, 8.485, 2.034], [2.238, 8.301, 2.39], [2.753, 10.051, 7.159], [0.386, 10.812, 6.605], [0.539, 6.76, 0.395], [8.308, 8.282, 4.628], [7.244, 0.146, 8.952], [8.025, 2.787, 8.773], [3.848, 2.569, 8.596], [10.987, 4.751, 2.54], [6.113, 4.42, 9.229], [10.626, 7.436, 3.268], [8.501, 10.513, 6.952], [8.825, 2.148, 5.471], [1.908, 3.089, 2.495], [7.074, 8.582, 7.966], [2.206, 5.95, 6.604], [10.668, 0.774, 2.079], [4.549, 9.508, 3.575], [1.639, 5.299, 4.097], [9.746, 0.465, 9.036], [6.132, 7.421, 3.406], [8.624, 1.011, 0.613], [5.144, 9.866, 10.688], [5.147, 8.872, 6.416], [10.823, 9.539, 0.495], [3.43, 3.94, 5.584], [3.805, 3.59, 0.855], [7.888, 4.419, 6.497], [9.269, 5.04, 10.305], [3.845, 5.958, 10.657], [11.017, 9.655, 8.635], [5.597, 3.734, 7.06], [10.723, 2.656, 0.123], [6.559, 1.471, 6.777], [5.95, 6.244, 7.012], [6.643, 3.301, 4.41], [9.905, 9.994, 3.491], [8.39, 5.469, 1.894], [4.913, 0.21, 8.322], [3.138, 5.898, 2.042], [1.096, 7.404, 8.308], [6.521, 10.685, 4.998], [8.183, 9.749, 10.786], [9.092, 2.997, 2.175], [2.211, 8.568, 5.191], [10.577, 8.341, 5.695], [2.306, 8.897, 10.617], [4.585, 7.575, 8.694], [1.912, 11.05, 3.973], [4.314, 2.473, 3.341], [5.026, 7.743, 1.201], [10.658, 5.506, 7.169]], "Si": [[3.378, 2.497, 2.017], [8.563, 6.387, 9.759], [5.669, 7.791, 7.514], [0.044, 0.307, 8.145], [8.04, 3.506, 5.133], [9.872, 1.879, 1.198], [6.734, 4.849, 7.681], [9.364, 4.519, 2.714], [2.868, 5.392, 5.208], [4.128, 5.179, 0.945], [0.98, 3.9, 3.495], [9.874, 8.538, 4.196], [0.984, 5.881, 7.703]]}}, "run_times": ["melt and quench on the learned potential PET-MAD-S 1.6 (with VASP's single points, to correct its pressure), 6 runs (97 to 102 atoms): 4,974 to 6,684 s each on 4 vCPUs (AMD EPYC).", "r²SCAN+rVV10 relaxation in VASP, 6 runs (97 to 102 atoms): 453 to 7,667 s each on 16 vCPUs (AMD EPYC).", "r²SCAN response to a field in VASP, 4 runs (97 to 102 atoms): 2,137 to 7,002 s each on 16 vCPUs (AMD EPYC).", "r²SCAN+rVV10 force constants in VASP, 4 runs (97 to 102 atoms): 547 to 1,171 s each on 16 vCPUs (AMD EPYC).", "r²SCAN+rVV10 elastic constants in VASP, 6 runs (97 to 102 atoms): 965 to 2,137 s each on 16 vCPUs (AMD EPYC, Intel Xeon).", "HSE06 levels in VASP, 4 runs (97 to 102 atoms): 208 to 457 s each on 16 vCPUs (AMD EPYC, Intel Xeon).", "r²SCAN optical spectrum in VASP, 4 runs (97 to 102 atoms): 910 to 1,089 s each on 16 vCPUs (AMD EPYC, Intel Xeon)."]}